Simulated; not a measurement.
{"formula": "CuMgO2", "space_group": "Cmme", "property": "band gap and magnetic moments under pressure", "method": {"name": "r²SCAN, from cells of slightly less and more volume with the shape and atoms relaxed, at 0 K", "program": "dft", "known_error": "In our tests of r²SCAN on nine mostly stiff crystals without moments, the gap's dE/d ln V was on average 1.0 eV from the measured one and its dE/dP 7 meV per GPa, though a soft crystal's error per GPa can be many times that, and those tests say nothing of a magnet's slopes."}, "notes": ["The remaining notes are on the crystal's structure and ground state.", "r²SCAN can choose the wrong magnetic order, or give one to a crystal that really has none."], "caution": "The crystal's structure or ground state is in some doubt; see the notes after the results.", "structure": {"cell": {"a": 6.068, "b": 8.148, "c": 3.05}, "sites": [["Cu", "4e", 0.25, 0.25, 0], ["Mg", "4d", 0, 0, 0.5], ["O", "4a", 0.25, 0, 0], ["O", "4g", 0, 0.25, 0.4017]], "relaxed_in": "r²SCAN", "starting_structure": "a calculated one from the Materials Project"}, "values": {"gap_slope_with_pressure_meV_per_GPa": -12.7, "gap_slope_with_log_volume_eV": 2.0, "least_direct_gap_slope_with_log_volume_eV": 1.8, "log_moment_slope_with_log_volume": 0.07, "hydrostatic_bulk_modulus_GPa": 157}, "ground_state": {"method": "r²SCAN", "program": "dft", "energy_above_hull_meV_per_atom": 38, "band_gap_eV": 0.52, "magnetic_order": "antiferromagnetic"}, "notes_on_the_results": {"notes": ["With 2% less and more volume (steps of 0.02 in ln V), and the shape and atoms relaxed, in the same magnetic order, the pressure changes by +3.30 and −2.98 GPa, which is a bulk modulus of 157 GPa. Each 1% of volume changes a by 0.40%, b by 0.16% and c by 0.44%.", "The r²SCAN gap changes by −43 meV when squeezed and by +38 meV when stretched, so dE/d ln V is 2.00 eV and dE/dP is −12.7 meV per GPa.", "The least direct gap changes by −39 meV when squeezed and by +34 meV when stretched, so its dE/d ln V is 1.80 eV and its dE/dP is −11.5 meV per GPa.", "The integral of the spin density's size, which is 0.20 μB per atom, changes by −0.17% when squeezed and by +0.10% when stretched, so d ln m/d ln V is 0.07.", "The remaining notes are on the crystal's structure and ground state.", "Learned potentials relaxed some other structures of this formula and put them higher, and DFT didn't calculate them, so one may still be lower.", "Without a U, the gap in r²SCAN of a compound with moments on an open d shell can be several times too narrow."]}, "run_times": {"this_property": ["r²SCAN relaxation in a fixed cell, 6 runs (16 atoms, 270 k-points, spin-polarised): from 10 s (2 steps) to 17 s (3 steps) on 16 vCPUs, summing to 81 s.", "r²SCAN single point with band energies, 3 runs (16 atoms, 270 k-points, bands at 56 k-points, spin-polarised): 10 to 11 s each on 16 vCPUs (AMD EPYC), summing to 32 s.", "Together these used 30 vCPU-minutes."]}}